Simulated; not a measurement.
{"formula": "MnGaO3", "space_group": "Cmcm", "property": "refractive index and optical absorption", "method": {"name": "r²SCAN+U by independent particles, moved to HSE06's gap, without excitons, local fields, phonons or spin–orbit coupling", "program": "dft", "known_error": "We have no test on magnets, and in our tests on 54 other crystals with direct gaps over 1.2 eV, it missed the refractive index measured below the gap by 3% on average."}, "notes": ["In a magnet one shift for all transitions is crude, and those within an ion's own shell, which colour many such crystals, are missing.", "The onsets share the error of HSE06's gap. In our tests on 44 magnetic insulators of 3d metals, HSE06 missed the measured gap, mostly an edge of absorption, by 0.7 eV on average, and was usually too wide.", "The remaining notes are on the crystal's structure and ground state.", "In our tests on oxides, the gap in r²SCAN with a U missed measured ones by 0.5 eV on average, and was about as often too wide as too narrow.", "r²SCAN+U can choose the wrong magnetic order, or give one to a crystal that really has none.", "With a U, an order of the d orbitals can distort a crystal far more than it really does."], "caution": "The crystal's structure or ground state is in some doubt; see the notes after the results.", "values": {"refractive_index_at_long_wavelengths": 2.06, "electronic_permittivity": 4.23, "refractive_index_at_589_nm": 2.12, "refractive_index_at_589_nm_by_polarisation": {"along a": 2.29, "along b": 2.01, "along c": 2.04}, "birefringence_at_long_wavelengths": 0.237, "birefringence_at_589_nm": 0.28, "abbe_number": 21, "onset_of_direct_absorption_at_1_per_μm_eV": 3.31, "onset_above_band_gap_eV": 0.29, "onset_of_direct_absorption_at_10_per_μm_eV": 4.44, "direct_absorption_at_589_nm_per_μm": 0, "efficiency_of_an_ideal_solar_cell_0.5_μm_thick_by_direct_absorption_percent": 2.0}, "structure": {"cell": {"a": 3.017, "b": 5.866, "c": 11.868}, "sites": [["Mn", "4a", 0, 0, 0], ["Ga", "4c", 0, 0.3771, 0.25], ["O", "4c", 0, 0.0584, 0.25], ["O", "8f", 0, 0.3657, 0.0826]], "relaxed_in": "r²SCAN+U (U = 1.7 eV on Mn)", "starting_structure": "a calculated one from the Alexandria database"}, "ground_state": {"method": "r²SCAN+U", "program": "dft", "energy_above_hull_meV_per_atom": 47, "magnetic_order": "antiferromagnetic"}, "notes_on_the_results": {"notes": ["Every transition is moved up by 1.44 eV, which makes the least direct gap 3.02 eV, as in HSE06. That is also its band gap.", "The transition across r²SCAN+U's least direct gap is forbidden or nearly so: its Kane energy 2|p|²/m is under 0.01 eV. The first transition at that point whose mean Kane energy is 1 eV or more lies 1.61 eV higher.", "Some polarisation reaches 1 per μm at 3.27 eV, and at 3.42 eV all of them do, a spread of 0.15 eV. By axis, it is first reached at 3.34 eV along a, 3.27 eV along b and 3.42 eV along c.", "Up to 10 eV, the mean ε₂, smoothed by 0.1 eV, has peaks of 0.36 at 3.5 eV, 3.4 at 4.8 eV, 3.7 at 5.8 eV and 4.7 at 7.1 eV.", "Sunlight (AM1.5G) offers 1.7 mA/cm² above the band gap of 3.02 eV, of which a film 500 nm thick on a mirror, with no reflection at its front, absorbs 0.8. With only the radiative loss of a perfect absorber with that gap, a film's efficiency would be 2.0%.", "The remaining notes are on the crystal's structure and ground state.", "The crystal's relaxation began in space group P6_3/mmc with 10 atoms in the primitive cell, and didn't keep that symmetry.", "Against the structure on which the magnetic orders were first compared, the lowest one's relaxation strains the crystal by up to 6.2% and shifts atoms by up to 0.32 Å."]}, "run_times": {"this_property": ["HSE06 single point with band energies (40 atoms, 18 k-points, bands at 6 k-points, spin-polarised): 43 s on 32 vCPUs (AMD EPYC).", "r²SCAN+U single point with independent-particle optics (40 atoms, 100 k-points, 50-point k-mesh for the optics, 324 bands, k·p interpolation between the k-points, spin-polarised): 3.8 min on 16 vCPUs (Intel Xeon).", "r²SCAN+U single point with independent-particle optics (40 atoms, 100 k-points, 1 k-point for the optics, 93 empty bands, spin-polarised): 1.9 min on 16 vCPUs (Intel Xeon).", "Together these used 1.9 vCPU-hours."]}}